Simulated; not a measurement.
{"formula": "La4SiTe3", "space_group": "I4/mmm", "property": "optical response and colour of a metal", "method": {"name": "r²SCAN+rVV10", "program": "dft", "known_error": "In our tests on 21 metals, its reflectance near 633 nm missed the measured one by 4 percentage points in the median, but by 19 to 28 in copper, TiN and AuAl₂, and in an earlier test by 38 in VN."}, "notes": ["The spectrum is that of independent particles, without local fields or spin–orbit coupling. The free electrons' damping isn't calculated, but taken as 0.1 eV. The transitions between bands are smeared by 0.1 eV, and their lifetimes, which would smooth peaks and dips, are left out.", "A reflectance is a flat surface's at normal incidence, and the colour is that of its mirror reflection in daylight. They and ε are means over polarisations. The film is free-standing and has that mean ε, and the sunlight is AM1.5G. The sphere is far smaller than the wavelength, and a value for a range is a mean over photon energy.", "r²SCAN+rVV10 misplaces the f levels of La, so the transitions from or to them are unreliable.", "The lowest plasmon is taken as the first energy at which ε₁ rises through zero with an ε₂ under 2, or under 5 if that zero is sharp. The strongest peak of energy loss can lie far higher. Over 8 eV ε₁ often grazes zero, so the plasmon can be many eV wide, and another zero could have counted. Its energy hasn't been tested against measurement."], "caution": "The crystal's structure or ground state is in some doubt; see the notes after the results.", "structure": {"cell": {"a": 6.413, "c": 12.847}, "sites": [["La", "4c", 0, 0.5, 0], ["La", "4e", 0, 0, 0.2351], ["Si", "2a", 0, 0, 0], ["Te", "2b", 0, 0, 0.5], ["Te", "4d", 0, 0.5, 0.25]], "relaxed_in": "r²SCAN+rVV10", "starting_structure": "a calculated one, made by putting other elements into a structure from the Materials Project or the Crystallography Open Database and relaxing it with the learned potential PET-OMat"}, "values": {"unscreened_plasma_energy_of_free_electrons_eV": 3.58, "least_unscreened_plasma_energy_over_polarisations_eV": 3.11, "polarisation_of_plasmon_and_onset": "across c", "lowest_plasmon_eV": 13.81, "interband_onset_eV": null, "reflectance_percent": {"450 nm": 27, "550 nm": 30, "633 nm": 30, "650 nm": 30}, "permittivity_at_633_nm": {"ε1": 4.9, "ε2": 7.0}, "interband_ε2": {"0.5 eV": 11, "0.75 eV": 4.6, "1 eV": 2.9, "1.25 eV": 4.8, "1.5 eV": 6.4, "2 eV": 6.9, "3 eV": 6.0, "5 eV": 10}, "colour_CIELAB": {"L*": 61, "a*": -1, "b*": 4, "C*": 4}, "sunlight_absorbed_by_an_opaque_piece_percent": 63, "daylight_through_a_10_nm_film_percent": 51, "width_of_hyperbolic_range_eV": 0.0, "absorption_of_a_small_sphere_in_water_um2_per_um3": {"400 to 700 nm": 16, "700 to 1350 nm": 14}, "mean_interband_ε2_from_800_to_2500_nm": 5.4}, "ground_state": {"method": "r²SCAN+rVV10", "program": "dft", "energy_above_hull_meV_per_atom": 27, "magnetic_order": "none"}, "notes_on_the_results": {"notes": ["The free electrons' plasma energy is 3.58 eV (3.8 across c and 3.1 along c). The plasmon is given for light polarised across c, where the crystal conducts best. That polarisation's ε₁ first rises through zero at 1.11 eV, but with an ε₂ of 4.6 that is too damped to count as a plasmon. With such a loss a zero counts only if its width is under a fifth of its energy, and this one's width is 0.34 eV. The lowest zero that is sharp, or has little loss, is the plasmon at 13.81 eV.", "Up to 8 eV, the mean ε₂ of the transitions between bands has local peaks of 7.0 at 2.2 eV and 10 at 4.8 eV. For light polarised across c, the ε₂ of the transitions between bands is already over 1 at 0.3 eV, the lowest energy that is looked at, so no onset is given. A clear window, in which it stays under 1 just above the plasmon, is looked for only where the plasmon lies under 5 eV.", "Between 0.5 and 5 eV, a small sphere of it in water absorbs with its most prominent peak at 1.01 eV, where its cross-section for each volume is 26 μm² per μm³ and ε is −3.2 + 4.0i for the polarisation that absorbs most. By 5 eV that cross-section has risen further, to 45. The sphere's plasmon needs ε₁ near −3.5 and a small ε₂.", "From 4.95 eV to 5.64 eV, ε₁ is negative for one polarisation and positive for another, and that is the widest of several such stretches. But to count as hyperbolic it has to be larger in size than ε₂ in both, and no such range is 0.05 eV wide. Within that stretch it comes nearest at 5.32 eV, where ε is 0.86 + 8.1i across c and −1.0 + 6.9i along c.", "The remaining notes are on the crystal's structure and ground state.", "Another structure of this formula, one built by analogy with a form of La₄GaTe₃, in space group P2/c, lies 26 meV per atom below the crystal."]}, "run_times": {"this_property": ["r²SCAN+rVV10 single point with independent-particle optics (8 atoms, 245 k-points, 170 bands, k·p interpolation between the k-points): 2.2 min on 4 vCPUs (Intel Xeon)."]}}